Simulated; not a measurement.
{"formula": "Sc4SiSb", "space_group": "C2/c", "property": "relaxed structure and formation energy", "method": {"name": "r²SCAN", "program": "dft", "known_error": "On alloys and other crystals with few anions or none in our tests, it missed measured formation enthalpies by 0.05 eV per atom and volumes by 1.5% on average. Its competing phases and elements may have used any of our builds. Put on one zero, their energies agreed within 0.13 meV per atom in nine of ten, but about one magnetic run in fifty ended in another state."}, "notes": ["A learned potential took the relaxation's first steps, and DFT finished it. No distortion of lower symmetry was looked for, except any that an order of spins or orbitals brings, so the crystal may be unstable against one.", "The values with spin–orbit coupling rest on a further run, with no atom moved and the spins started along c. All the others leave it out.", "The hull is built from a list of measured and predicted phases of these elements, in the same method. Most of those were relaxed by a learned potential and then loosely by DFT, which in a few left the potential's cell as it was.", "In our tests the cohesive energies of 22 transition metals missed by 0.4 eV per atom on average, and a compound carries its elements' errors in proportion.", "The states at the Fermi level are averaged over about 0.1 eV.", "A label such as Sc1 counts that element's sites, in the structure's order.", "The formation energy is relative to hcp Sc (ferromagnetic in r²SCAN, unlike the real metal; the moments lower that metal by about 40 meV per Sc atom), diamond Si and rhombohedral Sb.", "Our list of phases has no other structure of this formula, so none was compared."], "caution": "Some of these results are doubtful; see the notes after them.", "structure": {"cell": {"a": 8.081, "b": 12.568, "c": 5.586, "beta": 112.82}, "sites": [["Sc", "8f", 0.1058, 0.1809, 0.0639], ["Sc", "8f", 0.2077, 0.4157, 0.3451], ["Si", "4e", 0, 0.9991, 0.25], ["Sb", "4e", 0, 0.6196, 0.25]], "relaxed_in": "r²SCAN", "before_relaxation": {"source": "a calculated one from the Alexandria database", "space_group": "C2/c", "cell": {"a": 8.085, "b": 12.546, "c": 5.6, "beta": 113.24}, "sites": [["Sc", "8f", 0.1065, 0.1813, 0.0671], ["Sc", "8f", 0.2096, 0.4162, 0.3407], ["Si", "4e", 0, 0.999, 0.25], ["Sb", "4e", 0, 0.6199, 0.25]]}}, "values": {"formation_energy_eV_per_atom": -0.699, "energy_above_hull_meV_per_atom": 111, "cohesive_energy_eV_per_atom": 4.59, "band_gap_eV": 0.0, "states_at_fermi_level_per_eV_per_atom": 0.76, "unenhanced_sommerfeld_coefficient_mJ_per_K2_per_mol_of_atoms": 1.79, "density_g_per_cm3": 4.19, "volume_Å3_per_atom": 21.79, "magnetic_order": "ferromagnetic", "kind_of_order_is_decided_in_this_method": false, "net_moment_μB_per_formula_unit": 2.56, "formation_energy_with_spin_orbit_eV_per_atom": -0.698, "band_gap_with_spin_orbit_eV": 0.0, "states_at_fermi_level_with_spin_orbit_per_eV_per_atom": 0.76, "dimensions_of_bonding": 3, "is_polar": false, "nearest_neighbours_Å": {"Sc–Si": 2.77, "Sc–Sb": 2.99}, "neighbours": {"Sc1": "2 Si at 2.78 and 2.79 Å, 2 Sb at 2.99 and 3.04 Å and 8 Sc at 3.16 to 3.61 Å", "Sc2": "2 Si at 2.77 and 2.82 Å, 3 Sb (1 at 3.00, 1 at 3.12 and 1 at 3.33 Å) and 8 Sc at 3.10 to 3.61 Å", "Si": "8 Sc at 2.77 to 2.82 Å and 2 Si at 2.79 Å", "Sb": "10 Sc at 2.99 to 3.33 Å"}, "lowest_mixture_of_other_formulas": [{"formula": "Sc2Sb", "space_group": "P4/nmm", "share_of_atoms": 0.5, "formation_energy_eV_per_atom": -0.899, "structure_is_from": "the Materials Project"}, {"formula": "Sc5Si3", "space_group": "P6_3/mcm", "share_of_atoms": 0.444, "formation_energy_eV_per_atom": -0.81, "structure_is_from": "the Materials Project"}, {"formula": "Sc", "share_of_atoms": 0.056}], "energy_above_that_mixture_meV_per_atom": 111}, "notes_on_the_results": {"notes": ["The magnetic order is undecided, since the lowest states are too close to rank with confidence. DFT often gives a metal weak moments that the real one lacks, so this one's may not be real."]}, "run_times": {"relaxation_and_ground_state": ["The learned potential PET-MAD, first guess at the structure, which DFT may not use (12 atoms): 9 s on 4 vCPUs (Intel Xeon).", "r²SCAN single point (12 atoms, 36 k-points, spin-polarised): 23 s on 4 vCPUs (Intel Xeon).", "r²SCAN single point, 16 runs: from 10 s (12 atoms, 200 k-points, light settings) to 4.1 min (24 atoms, 180 k-points, spin-polarised) on 16 vCPUs, summing to 15 min.", "r²SCAN relaxation, 2 runs (spin-polarised, 5 steps): 63 s (12 atoms, 175 k-points) and 76 s (24 atoms, 90 k-points) on 16 vCPUs (Intel Xeon).", "r²SCAN single point, 6 runs (12 atoms, 200 k-points, spin-polarised, light settings): 96 s to 5.7 min each on 16 vCPUs (Intel Xeon), summing to 20 min.", "r²SCAN single point with band energies (12 atoms, 360 k-points, bands at 277 k-points, spin-polarised): 1.8 min on 16 vCPUs (Intel Xeon).", "r²SCAN single point with density of states (12 atoms, 90 k-points, 720-point k-mesh for the density of states, spin-polarised): 15 s on 16 vCPUs (AMD EPYC).", "r²SCAN+SOC single point with density of states (12 atoms, 90 k-points, 720-point k-mesh for the density of states): 2.7 min on 16 vCPUs (Intel Xeon).", "Together these used 11 vCPU-hours."]}}